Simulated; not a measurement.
{"title": "Later ligand exchange, on AlN(10-10), with one NH₂ on each top Al and one H on each top N: first AlMe₂Cl monomer binds at N–H and loses Me as CH₄; and in this step the grafted group loses Me as CH₄ to another N–H", "sort": "later ligand exchange", "process": "Steps of this sort occur in a precursor's half-cycle of atomic layer deposition. These molecules and this surface are one of many combinations that were calculated for comparison, and need not be a working process.", "equation": "N–H* + N–AlMeCl* → (N)₂AlCl* + CH₄", "notation": "A star marks what is bound to the surface. The atoms before a grafted atom count the surface's hydrogens that its ligands have taken, and it may be bonded to more. Me is methyl.", "surface": "AlN(10-10), with one NH₂ on each top Al and one H on each top N, carrying the product of N–H* + AlMe₂Cl → N–AlMeCl* + CH₄. Its Al atom is bonded to one N and one NH₂ of the face's own", "molecules": ["AlMe₂Cl, chlorodimethylaluminium (DMAC)", "CH₄, methane"], "series": [{"series": "on several surfaces: first AlMe₂Cl monomer binds at X–H and loses Me as CH₄; and in this step the grafted group loses Me as CH₄ to another X–H", "what_changes": "the surface", "here": "AlN(10-10), with one NH₂ on each top Al and one H on each top N"}, {"series": "on AlN(10-10), with one NH₂ on each top Al and one H on each top N: first a precursor of Al binds at N–H and loses Me as CH₄; and in this step the grafted group loses Me as CH₄ to another N–H", "what_changes": "the rest of the precursor", "here": "AlMe₂Cl monomer"}, {"series": "on AlN(10-10), with one NH₂ on each top Al and one H on each top N: AlMe₂Cl monomer loses one Me after another, the first as it arrives from the gas", "what_changes": "the number of ligands already lost", "here": 1}], "method": {"slab": "The slab was cut from the bulk crystal, with 4 bilayers and the same ending on its back. That and the lowest 2 bilayers are held. The best arrangements from annealing with the learned potential PET-MAD-S were at most 0.01 eV lower in DFT. The cell has r²SCAN+rVV10's own lattice constants. For this record DFT relaxed all but the 72 held atoms of the slab's 149 (Al₄₉CH₃₈N₆₀Cl), in a periodic cell of 10.56 by 9.95 Å at 118° (0.93 nm²) that is 30 Å high.", "dft": "Plane-wave PAW DFT in our DFT code, with a cutoff of 510 eV (around which the plane waves fade out), the Γ point alone, Gaussian smearing of 0.01 eV and a dipole correction. Each gas is one molecule in a box, at the same cutoff. Structures were converged on r²SCAN+rVV10's own forces, to 0.03 eV/Å unless a doubt says otherwise, by our optimiser, in which a learned potential only chooses the next point. Each energy is then a single point with a search for lower electronic states, magnetic ones included. The values in HSE06-D3(BJ), rev-vdW-DF2, RPBE and ωB97M-V are such single points on r²SCAN+rVV10's structures, and not those methods' own minima or saddles. RPBE has no dispersion term, so can put a state that dispersion binds, as it does a large adsorbed molecule, far too high.", "search": "Paths were searched with the potential PET-MAD (PET-MAD-S 1.6, learned from r²SCAN without spin), with D3(BJ) added. From 11 choices of reacting atoms it relaxed 210 poses with the bonds half made, tried to climb from 32 of them to saddles, and drove the bonds from 20 other starts, and found 35 paths, repeats included. The choices were of these sorts: at an NH₂ bonded to two Al, with that group's own hydrogen; at an NH₂ bonded to one Al, with that group's own hydrogen; at an NH bonded to three Al, with that group's own hydrogen; at an NH₂ bonded to two Al, with the proton of a neighbour, an NH₂ bonded to one Al; at an NH₂ bonded to one Al, with the proton of a neighbour, an NH₂ bonded to one Al; at an NH bonded to three Al, with the proton of a neighbour, an NH₂ bonded to one Al; at an NH₂ bonded to two Al, with the proton of a neighbour, an NH bonded to three Al; at an NH₂ bonded to one Al, with the proton of a neighbour, an NH bonded to three Al. A second learned potential made 161 further searches for saddles. The path that is given began as the second potential's proposal. 5 of the lowest paths were then tried in DFT. The record gives one that runs downhill from the gas if there is one, and otherwise the lowest, preferring those without side reactions. Each saddle has a negative curvature in DFT, and was followed down on both sides. A lower path, or another reaction altogether, may exist.", "zero_point_terms": "They are harmonic, from the vibrations of 14 atoms at and around the reacting bonds, with all the others held. Each is for r²SCAN+rVV10's own states, and needn't suit a method whose value is between others.", "warnings": "The optimiser's points go through the program's interface for dynamics, which can warn of a trajectory's energy whenever the search jumps to an unrelated structure. A real change of electronic state at a given structure shows against its single point, and is then listed as a doubt."}, "known_errors": ["This sort of step missed our check against measurements. Against 4 measured apparent activation energies, of silanes with silica's OH and of water with Al–CH₃, with zero-point terms added, r²SCAN+rVV10 was off by 0.27 eV on average (31% of their mean size), and too low in 2. On the same structures the error was 0.26 eV (30%) in HSE06-D3(BJ), 0.28 eV (33%) in rev-vdW-DF2, 0.48 eV (56%) in RPBE. Of 5 differences over 0.3 eV between those cases, r²SCAN+rVV10 had the right sign in 3, and was off by 0.45 eV (55%) on average. One reference was measured in supercritical CO₂, and one is our slope through two measured rates. No barrier of a metal precursor, or on a nitride, was checked. As a rough test of energies, one molecule's ligand exchanges in r²SCAN+rVV10 released this share of a whole cycle's measured heat, which includes the film's condensation: 72% for Al₂O₃.", "In 97 random steps of this kind, searched with one potential, a second search with twice the tries found a path more than 0.1 eV lower, or one with no barrier, in 16, where barriers averaged 0.9 eV. Three slower ones hadn't ended, and neither search can find a mechanism that wasn't among its routes.", "On our structures, mostly of non-metals, VASP's single points repeated 133 of r²SCAN+rVV10's barriers to 0.008 eV on average (1% of their mean size), and 159 reaction energies to 0.012 eV (1%). A finer k-mesh moved such values by under 0.01 eV on average (under 1%), and by 0.17 eV at most.", "Energies are electronic ones, extrapolated to no smearing, with no zero-point, thermal or entropy terms and no spin–orbit coupling. They hold for this slab and coverage, and the slab's size wasn't varied for this case."], "doubts": ["Some of these results are doubtful; see the notes after them."], "reacting_bonds": {"site_and_mechanism": "at an NH₂ bonded to one Al, with that group's own hydrogen", "bonds_to_form": ["H107–C145", "Al144–N105"], "bonds_to_break": ["N105–H107", "Al144–C145"]}, "outcome": "One saddle was found on the path.", "values": [{"quantity": "barrier", "definition": "The energy of the saddle less that of the surface before the step.", "eV": {"r²SCAN+rVV10": 1.63, "HSE06-D3(BJ)": 1.71, "rev-vdW-DF2": 1.59, "RPBE": 1.5, "ωB97M-V": 1.85}, "agreement": "The slab's 4 methods with dispersion span 0.26 eV, or 16% of r²SCAN+rVV10's value.", "zero_point_term_to_add_eV": {"r²SCAN+rVV10": -0.12}}, {"quantity": "reverse barrier", "definition": "The energy of the saddle less that of the path's end.", "eV": {"r²SCAN+rVV10": 1.16, "HSE06-D3(BJ)": 1.19, "rev-vdW-DF2": 1.2, "RPBE": 1.46, "ωB97M-V": 1.33}, "agreement": "The slab's 4 methods with dispersion span 0.17 eV, or 15% of r²SCAN+rVV10's value.", "zero_point_term_to_add_eV": {"r²SCAN+rVV10": -0.09}}, {"quantity": "reaction energy", "definition": "The energy of the products apart less that of the surface before the step. It's negative where the step releases energy. The surface after was relaxed from this path's end, and may not be in its lowest form.", "eV": {"r²SCAN+rVV10": 0.65, "HSE06-D3(BJ)": 0.7, "rev-vdW-DF2": 0.53, "RPBE": -0.06, "ωB97M-V": 0.7}, "agreement": "The slab's 4 methods with dispersion agree on the sign, and span 0.17 eV, or 26% of r²SCAN+rVV10's value. RPBE, without dispersion, has the opposite sign to r²SCAN+rVV10.", "zero_point_term_to_add_eV": {"r²SCAN+rVV10": -0.06}}, {"quantity": "reaction energy to the lowest product found", "definition": "The same equation's energy, to the lowest product of a separate search over sites and conformers, which a learned potential proposed and DFT relaxed. No path to that product was calculated. This case's series take this value. Its route or site, before it relaxed: at an NH₂ bonded to one Al, with that group's own hydrogen. In it N108 is bonded to H110, Al89 and Al144; Al144 is bonded to N103, N108, N94 and Cl149.", "eV": {"r²SCAN+rVV10": 0.55, "HSE06-D3(BJ)": 0.6, "rev-vdW-DF2": 0.4, "RPBE": -0.22, "ωB97M-V": 0.6}, "agreement": "The slab's 4 methods with dispersion agree on the sign, and span 0.20 eV, or 36% of r²SCAN+rVV10's value. RPBE, without dispersion, has the opposite sign to r²SCAN+rVV10."}, {"quantity": "reaction energy before anything leaves", "definition": "The energy of the path's end less that of the surface before the step.", "eV": {"r²SCAN+rVV10": 0.47, "HSE06-D3(BJ)": 0.51, "rev-vdW-DF2": 0.38, "RPBE": 0.04, "ωB97M-V": 0.52}, "agreement": "The slab's 4 methods with dispersion agree on the sign, and span 0.14 eV, or 30% of r²SCAN+rVV10's value. RPBE, without dispersion, has the same sign as r²SCAN+rVV10.", "zero_point_term_to_add_eV": {"r²SCAN+rVV10": -0.02}}, {"quantity": "desorption energy of what leaves", "definition": "The energy of the products apart less that of the path's end. It includes the surface's relaxation afterwards, and no barrier to it was searched for.", "eV": {"r²SCAN+rVV10": 0.17, "HSE06-D3(BJ)": 0.19, "rev-vdW-DF2": 0.14, "RPBE": -0.1, "ωB97M-V": 0.18}, "agreement": "The slab's 4 methods with dispersion agree on the sign, and span 0.05 eV, or 29% of r²SCAN+rVV10's value. RPBE, without dispersion, has the opposite sign to r²SCAN+rVV10.", "zero_point_term_to_add_eV": {"r²SCAN+rVV10": -0.04}}], "rate_constants": {"about": "log₁₀ of rates in s⁻¹ over one saddle at one site, by harmonic transition-state theory. Each takes its method's energies, and r²SCAN+rVV10's quantum vibrations of the atoms that the zero-point terms cover, with those under 50 cm⁻¹ raised to that. The spread is that of the methods with dispersion. It isn't the whole error, since tunnelling, other paths, anharmonic motion and the other atoms' entropy are left out. None is given where a barrier is too low for the theory, or from a molecule that the method binds by under 3kT. They haven't been checked against measurements, and aren't rates of growth or etching.", "tables": [{"of": "From the surface before the step over the saddle.", "rates": [{"celsius": 100, "log10_per_second": {"r²SCAN+rVV10": -7.8, "HSE06-D3(BJ)": -8.8, "rev-vdW-DF2": -7.1, "RPBE": -6.0, "ωB97M-V": -10.7}, "spread_in_decades": 3.6}, {"celsius": 200, "log10_per_second": {"r²SCAN+rVV10": -3.4, "HSE06-D3(BJ)": -4.2, "rev-vdW-DF2": -2.9, "RPBE": -2.0, "ωB97M-V": -5.8}, "spread_in_decades": 2.9}, {"celsius": 300, "log10_per_second": {"r²SCAN+rVV10": -0.6, "HSE06-D3(BJ)": -1.2, "rev-vdW-DF2": -0.2, "RPBE": 0.6, "ωB97M-V": -2.5}, "spread_in_decades": 2.3}, {"celsius": 400, "log10_per_second": {"r²SCAN+rVV10": 1.4, "HSE06-D3(BJ)": 0.9, "rev-vdW-DF2": 1.8, "RPBE": 2.4, "ωB97M-V": -0.2}, "spread_in_decades": 2.0}]}, {"of": "Backwards from the path's end over the saddle. The molecule can desorb instead, so this doesn't rank gases by how readily they react.", "rates": [{"celsius": 100, "log10_per_second": {"r²SCAN+rVV10": -3.1, "HSE06-D3(BJ)": -3.6, "rev-vdW-DF2": -3.7, "RPBE": null, "ωB97M-V": -5.5}, "spread_in_decades": 2.4}, {"celsius": 200, "log10_per_second": {"r²SCAN+rVV10": -0.1, "HSE06-D3(BJ)": -0.5, "rev-vdW-DF2": null, "RPBE": null, "ωB97M-V": -2.0}}, {"celsius": 300, "log10_per_second": {"r²SCAN+rVV10": null, "HSE06-D3(BJ)": 1.5, "rev-vdW-DF2": null, "RPBE": null, "ωB97M-V": null}}]}]}, "states": {"about": "All of these are r²SCAN+rVV10's, unless a key names another method. An atom's number is its place in the cell, and a bonded neighbour is any atom within about 1.3 times the sum of the covalent radii, which at a saddle can be a mere contact. Energies count from the surface before the step, with any arriving gas far away. An imaginary wavenumber is from DFT's curvature along a direction that the optimiser's model gave, so its size is a lower limit. Stiff vibrations are the harmonic ones above 1300 cm⁻¹, of the atoms around the reacting bonds alone. A slab's gap and edges are those of the whole thin slab at its k-points, surface states and underside included, so they aren't the material's own. Where a molecule has no bound empty level, its LUMO is a state of its box. The dipole is the whole cell's, and is positive where its positive end is on top.", "in_order": [{"state": "the surface before the step", "is": "a minimum", "energy_eV": 0.0, "lengths_Å": {"H107–C145": 3.29, "Al144–N105": 3.18, "N105–H107": 1.01, "Al144–C145": 1.97}, "bonded_neighbours_Å": {"N105": "H106 1.01, H107 1.01, Al88 1.82", "H107": "N105 1.01", "Al144": "N94 1.91, N103 1.93, C145 1.97, Cl149 2.20", "C145": "H147 1.09, H148 1.09, H146 1.10, Al144 1.97"}, "bader_charges_e": {"N105": -1.55, "H107": 0.37, "Al144": 2.46, "C145": -0.7}, "gap_eV": {"r²SCAN+rVV10": 4.2, "HSE06-D3(BJ)": 4.96}, "band_edges_from_the_vacuum_eV": {"r²SCAN+rVV10": {"highest_filled": -5.78, "lowest_empty": -1.58}, "HSE06-D3(BJ)": {"highest_filled": -6.44, "lowest_empty": -1.48}}, "dipole_e_Å": -0.26}, {"state": "the path's start", "is": "a minimum", "energy_eV": 0.0, "lengths_Å": {"H107–C145": 3.3, "Al144–N105": 3.18, "N105–H107": 1.01, "Al144–C145": 1.97}}, {"state": "the saddle", "is": "a saddle", "energy_eV": 1.63, "lengths_Å": {"H107–C145": 1.36, "Al144–N105": 1.98, "N105–H107": 1.41, "Al144–C145": 2.28}, "angles_deg": {"N105–H107–C145": 165, "Al144–C145–H107": 52, "H107–N105–Al144": 61, "C145–Al144–N105": 80}, "imaginary_wavenumber_per_cm": 1279, "bonded_neighbours_Å": {"N105": "H106 1.01, Al88 1.82, Al144 1.98", "H107": "C145 1.36, Al144 1.79", "Al144": "H107 1.79, N94 1.92, N105 1.98, N103 2.02, Cl149 2.22, C145 2.28", "C145": "H147 1.09, H146 1.09, H148 1.09, H107 1.36, Al144 2.28"}, "bader_charges_e": {"N105": -1.81, "H107": 0.3, "Al144": 2.51, "C145": -0.5}, "gap_eV": {"r²SCAN+rVV10": 4.13, "HSE06-D3(BJ)": 4.84}, "dipole_e_Å": -0.21}, {"state": "the path's end", "is": "a minimum", "energy_eV": 0.47, "lengths_Å": {"H107–C145": 1.09, "Al144–N105": 1.82, "N105–H107": 2.98, "Al144–C145": 3.94}, "bonded_neighbours_Å": {"N105": "H106 1.01, Al144 1.82, Al88 1.83", "H107": "C145 1.09", "Al144": "N105 1.82, N94 1.90, N103 1.97, Cl149 2.21", "C145": "H148 1.09, H146 1.09, H147 1.09, H107 1.09"}, "bader_charges_e": {"N105": -1.95, "H107": 0.0, "Al144": 2.48, "C145": -0.01}, "gap_eV": {"r²SCAN+rVV10": 3.97, "HSE06-D3(BJ)": 4.75}, "dipole_e_Å": -0.2}, {"state": "the surface after the step", "is": "a minimum", "lengths_Å": {"Al144–N105": 1.82}, "stiff_vibrations_per_cm": [1561, 2989, 3483, 3583], "bonded_neighbours_Å": {"N105": "H106 1.01, Al144 1.82, Al88 1.83", "Al144": "N105 1.82, N94 1.89, N103 1.97, Cl149 2.21"}, "bader_charges_e": {"N105": -1.95, "Al144": 2.48}, "gap_eV": {"r²SCAN+rVV10": 3.92, "HSE06-D3(BJ)": 4.71}, "band_edges_from_the_vacuum_eV": {"r²SCAN+rVV10": {"highest_filled": -5.61, "lowest_empty": -1.69}, "HSE06-D3(BJ)": {"highest_filled": -6.24, "lowest_empty": -1.53}}, "dipole_e_Å": -0.23}, {"state": "the leaving gas", "is": "a molecule of CH₄", "lengths_Å": {"H107–C145": 1.09}, "bonded_neighbours_Å": {"H107": "C145 1.09", "C145": "H107 1.09, H148 1.09, H147 1.09, H146 1.09"}, "bader_charges_e": {"H107": 0.0, "C145": 0.02}, "homo_lumo_gap_eV": {"r²SCAN+rVV10": 9.73, "HSE06-D3(BJ)": 10.18}}]}, "structures": {"about": "Positions in Å of the reacting groups and the atoms that hold them, with the vacuum along +z. The slab is periodic in its plane, so two bonded atoms may be printed a cell apart. The minima and saddles are r²SCAN+rVV10's.", "the path's start": "Al88 2.95 4.38 17.55; N94 2.05 6.07 17.58; N103 0.87 8.22 19.27; N105 3.36 3.78 19.22; H106 2.73 3.77 20.01; H107 4.30 3.93 19.57; Al144 1.88 6.59 19.40; C145 3.38 6.91 20.64; H146 3.02 7.60 21.41; H147 4.35 7.30 20.30; H148 3.61 5.98 21.17; Cl149 0.54 5.26 20.54", "the saddle": "Al88 2.92 4.43 17.51; N94 2.02 6.10 17.45; N103 1.04 8.03 19.27; N105 2.94 4.54 19.33; H106 2.90 3.83 20.05; H107 3.40 5.67 20.03; Al144 1.83 6.17 19.36; C145 3.49 6.79 20.79; H146 2.73 7.44 21.23; H147 4.32 7.41 20.43; H148 3.88 6.20 21.62; Cl149 0.31 5.40 20.77", "the path's end": "Al88 2.95 4.47 17.53; N94 1.97 6.09 17.37; N103 1.24 8.03 19.29; N105 3.04 4.81 19.33; H106 3.26 4.26 20.15; H107 4.44 6.97 20.81; Al144 1.78 6.13 19.26; C145 4.49 7.58 21.72; H146 3.57 8.14 21.84; H147 5.33 8.28 21.64; H148 4.65 6.93 22.57; Cl149 0.32 5.45 20.76"}, "notes_on_the_results": {"doubts": ["The step draws N103 and N105, which are to hold Al144, from 4.9 to 3.7 Å apart. Its energies include any strain of that, and may be far lower at a closer pair."]}, "run_times": ["search for the lowest product with the learned potential PET-MAD and D3(BJ), 2 runs (149 to 154 atoms): 396 to 780 s each on 16 vCPUs (AMD EPYC, Intel Xeon).", "first guesses at the step's saddles with the learned potential PET-MAD and D3(BJ), 2 runs (149 to 154 atoms): 366 to 391 s each on 16 vCPUs (AMD EPYC, Intel Xeon).", "relaxations with a learned potential, and not DFT, 2 runs (144 to 149 atoms): 16 to 55 s each on one shared H100.", "checks of the proposed structures with the learned potential PET-MAD and D3(BJ), 3 runs (149 to 154 atoms): 35 to 119 s each on 8 vCPUs (AMD EPYC, Intel Xeon).", "r²SCAN+rVV10 relaxation in our DFT code, with the learned potential PET-MAD choosing the steps, 11 runs (144 to 149 atoms): 26 to 55 s each on 16 vCPUs (AMD EPYC, Intel Xeon).", "r²SCAN+rVV10 single point in our DFT code, with a search for lower electronic states, 15 runs (144 to 149 atoms): 30 to 241 s each on 16 vCPUs (AMD EPYC, Intel Xeon).", "r²SCAN+rVV10 relaxation of a molecule in our DFT code, with the learned potential PET-MAD choosing the steps, 3 runs (5 to 10 atoms): 19 to 25 s each on 8 vCPUs (AMD EPYC, Intel Xeon).", "r²SCAN+rVV10 single point of a molecule in our DFT code, with a search for lower electronic states, 3 runs (5 to 10 atoms): 19 to 23 s each on 8 vCPUs (AMD EPYC).", "search for the step's paths with the learned potential PET-MAD and D3(BJ) (149 atoms): 4,915 s on 16 vCPUs (AMD EPYC).", "searches for saddles and their ends with a learned potential, and not DFT, 3 runs (149 atoms): 31 to 373 s each on one shared H100.", "turning groups about their bonds, with no energies: 2 s on 4 vCPUs (AMD EPYC).", "r²SCAN+rVV10 search for saddles and their ends in our DFT code, with the learned potential PET-MAD choosing the steps (149 atoms): 575 s on 16 vCPUs (AMD EPYC).", "rev-vdW-DF2 single point in our DFT code, with a search for lower electronic states, 2 runs (144 to 149 atoms): 40 to 42 s each on 16 vCPUs (AMD EPYC).", "RPBE single point in our DFT code, with a search for lower electronic states, 2 runs (144 to 149 atoms): 22 to 25 s each on 16 vCPUs (AMD EPYC).", "HSE06-D3(BJ) single point in our DFT code, with a search for lower electronic states, 2 runs (144 to 149 atoms): 13 to 17 s each on one H200.", "ωB97M-V single point in our DFT code, with a search for lower electronic states, 2 runs (144 to 149 atoms): 26 to 29 s each on one H200.", "rev-vdW-DF2 single point of a molecule in our DFT code, with a search for lower electronic states (5 atoms): 18 s on 8 vCPUs (AMD EPYC).", "RPBE single point of a molecule in our DFT code, with a search for lower electronic states (5 atoms): 10 s on 8 vCPUs (AMD EPYC).", "HSE06-D3(BJ) single point of a molecule in our DFT code, with a search for lower electronic states (5 atoms): 15 s on 8 vCPUs (AMD EPYC).", "ωB97M-V single point of a molecule in our DFT code, with a search for lower electronic states (5 atoms): 46 s on 8 vCPUs (AMD EPYC).", "rev-vdW-DF2 single points on 3 structures in our DFT code, with a search for lower electronic states (149 atoms): 98 s on 16 vCPUs (AMD EPYC).", "RPBE single points on 3 structures in our DFT code, with a search for lower electronic states (149 atoms): 79 s on 16 vCPUs (AMD EPYC).", "HSE06-D3(BJ) single points on 3 structures in our DFT code, with a search for lower electronic states (149 atoms): 33 s on one H200.", "ωB97M-V single points on 3 structures in our DFT code, with a search for lower electronic states (149 atoms): 64 s on one H200.", "r²SCAN+rVV10 force constants by finite differences in our DFT code, 4 runs (144 to 149 atoms): 372 to 615 s each on 16 vCPUs (AMD EPYC, Intel Xeon).", "r²SCAN+rVV10 force constants by finite differences in our DFT code (5 atoms): 91 s on 8 vCPUs (AMD EPYC)."]}